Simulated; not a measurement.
{"formula": "Ca2Ni3PtAs4", "space_group": "P-4m2", "property": "plasma frequency and Fermi velocity", "method": {"name": "r²SCAN", "program": "The DFT code and BoltzTraP2 26.3.1", "known_error": "In our tests on 28 metals, its plasma frequencies missed the measured ones by 13% in the median and were mostly too high, most of all in the magnets Fe and FeSn, at 1.7 and 2.6 times the measured."}, "notes": ["BoltzTraP2 interpolated the bands from 765 irreducible k-points. The sums over the Fermi surface are at 300 K, without spin–orbit coupling. The plasma frequency is Drude's, unscreened. All electrons are taken to have one mean free path λ, which isn't calculated. Correlations that make electrons heavier are left out."], "structure": {"cell": {"a": 4.178, "c": 9.637}, "sites": [["Ca", "2g", 0, 0.5, 0.2539], ["Ni", "1a", 0, 0, 0], ["Ni", "2g", 0, 0.5, 0.6164], ["Pt", "1b", 0.5, 0.5, 0], ["As", "1c", 0.5, 0.5, 0.5], ["As", "1d", 0, 0, 0.5], ["As", "2g", 0, 0.5, 0.8567]], "relaxed_in": "r²SCAN", "starting_structure": "a calculated one from the Alexandria database"}, "values": {"plasma_frequency_eV": 3.78, "rms_fermi_velocity_1e5_m_per_s": 4.32, "resistivity_times_mean_free_path_1e-16_ohm_m2": 16.6, "lowest_plasma_frequency_eV": 3.47, "highest_plasma_frequency_eV": 3.92, "resistivity_times_mean_free_path_along_best_axis_1e-16_ohm_m2": 15.1, "resistivity_times_mean_free_path_along_worst_axis_1e-16_ohm_m2": 20.7}, "ground_state": {"method": "r²SCAN", "program": "dft", "energy_above_hull_meV_per_atom": 46, "magnetic_order": "none"}, "notes_on_the_results": {"notes": ["The plasma frequency is 3.92 eV in the ab plane and 3.47 along c, with a root mean square of 3.78. On their own k-mesh, these sums have 0.49 states per eV and atom at the Fermi level.", "The resistivity times λ is 15.1 × 10⁻¹⁶ Ω m² in the ab plane and 20.7 along c, with a harmonic mean of 16.6."]}, "run_times": {"this_property": ["r²SCAN single point with band energies (10 atoms, 256 k-points, bands at 56 k-points): 22 s on 4 vCPUs (AMD EPYC).", "r²SCAN single point with band energies, 6 runs (10 atoms, 256 k-points): from 16 s (bands at 126 k-points) to 30 s (bands at 765 k-points) on 16 vCPUs (AMD EPYC), summing to 2.5 min.", "BoltzTraP2, band interpolation and Boltzmann transport, 4 runs (10 atoms): from 4 s (6 bands, 56 irreducible k-points) to 8 s (7 bands, 765 irreducible k-points) on 4 vCPUs (Intel Xeon), summing to 23 s.", "Together these used 44 vCPU-minutes."]}}